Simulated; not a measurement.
{"formula": "ZrMnSi2", "space_group": "Immm", "property": "vacancy", "of": {"defect": "Mn vacancy", "site": ["Mn", "4g", 0, 0.2518, 0], "charge": 0}, "method": {"name": "r²SCAN supercell, relaxed in a fixed cell", "program": "dft", "known_error": "In 25 pure metals the vacancy's energy was 0.3 eV from the measured one on average and up to 1.1 eV off; no alloy or metallic compound was checked, and of magnetic compounds only two oxides, whose O vacancies were 0.3 and 0.9 eV too high."}, "notes": ["It is in an antiferromagnetic supercell of 96 atoms that repeats every 9.4 Å.", "In the compound the chemical potential of Mn is at most its element's, and wherever it is lower, the vacancy costs less by as much.", "An element's sites are numbered in the order in which the structure lists them.", "The remaining notes are on the crystal's structure and ground state.", "r²SCAN can give a metal moments that are too large, or that the real one lacks, and can choose the wrong order."], "structure": {"cell": {"a": 5.163, "b": 7.913, "c": 17.412}, "sites": [["Zr", "4i", 0, 0, 0.1408], ["Zr", "8l", 0, 0.2571, 0.4055], ["Mn", "4g", 0, 0.2518, 0], ["Mn", "8k", 0.25, 0.25, 0.25], ["Si", "4e", 0.2593, 0, 0], ["Si", "4f", 0.2601, 0.5, 0], ["Si", "4i", 0, 0, 0.2977], ["Si", "4j", 0.5, 0, 0.2117], ["Si", "8l", 0, 0.3518, 0.1384]], "relaxed_in": "r²SCAN", "starting_structure": "a measured one from the Crystallography Open Database"}, "values": {"formation_energy_with_its_atom_put_in_its_element_eV": 2.06, "the_same_with_no_atom_moved_eV": 2.18, "element_as": "antiferromagnetic δ-Mn (space group Im-3m, lower in r²SCAN than its usual form)", "change_of_net_moment_muB": 3.3}, "ground_state": {"method": "r²SCAN", "program": "dft", "energy_above_hull_meV_per_atom": 8, "magnetic_order": "antiferromagnetic"}, "notes_on_the_results": {"notes": ["Of the sites that DFT relaxed, the cheapest is Mn1.", "Relaxing moves the nearest atoms: 6 Si by 0.04 Å inwards on average.", "A learned potential (PET-OMat) gave DFT its first guesses, and found no other low minimum by pushing the atoms around this vacancy. Also relaxed: Mn2, 0.08 eV higher (its largest move is Si's 0.06 Å)."]}, "run_times": {"this_property": ["The learned potential PET-OMat, relaxations of a supercell with a vacancy (95 atoms, 2 defect positions): 47 s on 16 vCPUs (AMD EPYC).", "r²SCAN relaxation in a fixed cell, 3 runs (16 k-points, spin-polarised): from 1.8 min (96 atoms, 4 steps) to 2.9 min (95 atoms, 5 steps) on 16 vCPUs (AMD EPYC), summing to 7.1 min.", "r²SCAN single point (48 atoms, 216 k-points, spin-polarised): 6 s on one H100 GPU.", "r²SCAN single point (48 atoms, 32 k-points, spin-polarised): 71 s on 4 vCPUs (Intel Xeon 6975P-C).", "r²SCAN single point, 4 runs (95 atoms, spin-polarised): from 71 s (16 k-points) to 6.4 min (108 k-points) on 16 vCPUs (AMD EPYC), summing to 14 min.", "Together these used 5.9 vCPU-hours and 6 s of an H100.", "Its runs, timed or not, include those on the perfect crystal, but not any shared ones behind its element's energy."]}}